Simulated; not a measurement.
{"material": "amorphous Ti₆₆W₂₂Nb₁₂ oxide", "nominal_atomic_percent": {"Nb": 3.66, "O": 69.51, "Ti": 20.12, "W": 6.71}, "how_its_cells_were_made": "The learned potential PET-MAD-S 1.6 cooled 6 melts of about 100 atoms (starting temperature 2700 to 3100 K) at 59 to 68 K/ps, with its pressure corrected to DFT's, to 45% of their starting temperature, and then to 300 K in a few ps. VASP, in r²SCAN+rVV10 without spin, then relaxed each glass's atoms and volume at 0 K. Springs kept the hot anions from pairing. So fast a quench leaves more disorder than a real glass has, and the composition may really crystallise or unmix.", "cell": "Number 1 of 6. One cell's values scatter about the glass's.", "atoms_in_the_cell": {"Nb": 4, "O": 71, "Ti": 20, "W": 7}, "structure": {"method": "A learned potential's quench, last relaxed in r²SCAN+rVV10 by our DFT code.", "cubic_cell_side_angstrom": 10.911, "positions_angstrom": {"Nb": [[2.65, 2.44, 3.0], [1.36, 4.6, 4.69], [4.42, 9.95, 1.11], [0.73, 1.19, 0.11]], "O": [[10.4, 5.48, 3.92], [5.39, 4.03, 10.17], [1.31, 9.1, 3.46], [4.19, 3.12, 1.88], [7.97, 0.36, 8.44], [8.95, 4.12, 1.83], [4.8, 2.5, 7.13], [2.43, 3.25, 5.74], [2.09, 1.5, 1.48], [3.81, 9.56, 2.84], [6.29, 6.58, 0.54], [10.76, 3.47, 8.31], [3.11, 9.1, 5.3], [9.91, 1.29, 10.06], [8.12, 4.73, 5.4], [5.95, 8.65, 1.72], [10.72, 9.84, 8.92], [9.84, 8.1, 4.82], [0.1, 10.46, 1.01], [0.96, 3.22, 3.3], [6.76, 1.05, 3.27], [2.42, 3.14, 8.41], [1.56, 0.84, 9.42], [5.34, 9.37, 10.29], [4.26, 1.83, 9.94], [2.53, 7.51, 1.79], [8.09, 9.45, 0.57], [1.69, 6.64, 4.33], [4.84, 0.19, 5.49], [2.57, 9.37, 8.43], [10.38, 8.19, 2.08], [9.94, 5.24, 10.04], [5.01, 0.69, 1.26], [1.06, 5.19, 6.75], [8.53, 0.13, 5.54], [9.29, 5.53, 7.55], [9.07, 0.9, 1.92], [6.81, 3.76, 3.27], [4.12, 5.18, 8.37], [10.67, 1.15, 7.36], [2.55, 0.9, 4.19], [0.03, 3.17, 5.63], [6.64, 8.87, 5.37], [5.07, 9.88, 7.73], [1.0, 7.92, 10.74], [6.98, 2.39, 0.83], [4.5, 7.59, 6.97], [1.51, 5.53, 9.57], [2.21, 0.88, 6.81], [0.77, 9.67, 6.4], [5.07, 5.5, 2.36], [8.37, 9.51, 3.35], [10.85, 0.47, 4.48], [8.31, 7.83, 9.6], [8.78, 8.78, 6.96], [0.02, 7.24, 8.25], [3.52, 5.27, 0.42], [8.61, 2.45, 6.66], [3.52, 7.3, 10.03], [4.43, 2.46, 4.24], [4.89, 7.51, 3.88], [7.61, 6.49, 3.21], [0.39, 3.01, 0.33], [5.84, 7.23, 9.12], [2.96, 4.47, 3.63], [0.8, 5.59, 1.29], [5.01, 5.06, 5.27], [8.06, 3.17, 8.9], [2.65, 9.97, 0.46], [6.59, 5.21, 7.53], [8.99, 2.71, 3.92]], "Ti": [[1.19, 2.65, 7.16], [5.15, 2.5, 0.46], [8.07, 4.25, 7.25], [8.56, 4.73, 3.73], [9.6, 8.4, 8.51], [5.03, 4.12, 3.71], [3.06, 8.12, 3.77], [5.04, 5.82, 6.92], [1.41, 10.45, 4.77], [4.92, 9.39, 6.02], [4.93, 5.83, 10.11], [1.27, 8.95, 1.25], [3.85, 1.65, 5.82], [9.77, 1.8, 5.31], [10.9, 7.32, 3.66], [4.18, 3.17, 8.7], [9.25, 9.87, 1.77], [10.31, 4.47, 0.68], [4.43, 8.49, 8.74], [6.84, 8.22, 10.62]], "W": [[6.03, 6.97, 2.53], [0.08, 5.35, 8.31], [8.37, 9.34, 5.21], [7.8, 2.1, 2.44], [2.09, 6.36, 0.23], [9.05, 1.68, 8.49], [1.26, 10.44, 7.96]]}}, "density": {"method": "The volume that VASP's r²SCAN+rVV10 gave after the learned potential's quench.", "known_error": "It was 4% from the measured density (root mean square) in 45 oxide glasses and dense films.", "g_per_cm3": 4.8}, "thermal_conductivity": {"method": "Calculated by the harmonic theory of Allen and Feldman, in r²SCAN+rVV10 without spin, by our plane-wave PAW DFT code. That relaxed the cell's atoms again at its volume, to 0.003 eV/Å, and found its force constants by perturbation theory, at 500 eV and Γ. They were interpolated to 4×4×4 wavevectors, with the long-ranged forces of the Born charges. A mode's diffusivity sums its couplings to the others by the heat flux, and we gave that sum's delta function a Gaussian's standard deviation of 1.1 meV, which is four spacings of the lower half of the modes. The modes have Bose–Einstein statistics, and the structure is frozen at every temperature. Anharmonicity, the long free paths of sound waves, any electrons' heat and a film's interfaces are left out.", "known_error": "It usually reads low, and it failed its check on films. For about 55 bulk oxide glasses at room temperature, it gave a median 0.8 of the measured value, and 0.65 to 1.1 for eight in ten. About a quarter of those were measured as diffusivities, which we multiplied by our own heat capacities. For 19 oxide and nitride films the median was 0.8 too, but that range was 0.5 to 1.6, and it predicted the changes between one laboratory's films no better than assuming none. In–Zn and In–Ga–Zn oxides read 0.45 to 0.75, and no oxide of Hf or Zr could be checked. Other temperatures are nearly unchecked, and the cold values can be much lower still, as Si₃N₄'s was at 100 K.", "at_300_k_w_per_m_k": 0.815, "along_x_y_and_z_at_300_k_w_per_m_k": [0.811, 0.794, 0.841], "by_temperature_w_per_m_k": {"100 K": 0.388, "150 K": 0.551, "200 K": 0.668, "250 K": 0.753, "300 K": 0.815, "400 K": 0.896, "500 K": 0.943, "600 K": 0.972}}, "dielectric_response": {"method": "Perturbation theory in r²SCAN+rVV10 by our DFT code, on a shifted 2×2×2 mesh, with the ions' part from the harmonic modes at Γ. One soft mode can dominate that part in a cell.", "known_error": "These weren't themselves checked against measurements. In 356 oxide cells both constants were a median 2% above those of a method in VASP, whose static constant erred by about 25% against measured oxides. That one was 1.6 to 1.8 times too high for five of nine films with much La or Zr, and only 0.4 to 0.6 of the four highest measured constants, those of Nb₂O₅, SrTa₂O₆, LaLuO₃ and a bismuth borate.", "electronic_dielectric_constant": 5.02, "static_dielectric_constant": 25.2, "mean_born_charges_e": {"Nb": 6.32, "O": -2.52, "Ti": 5.36, "W": 6.66}}, "run_times": ["r²SCAN+rVV10 relaxation, perturbation theory with a field and Allen–Feldman sums in our DFT code (102 atoms): 598 s on 16 vCPUs (AMD EPYC)."]}